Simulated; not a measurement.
{"series": "Guests put into the same voids of amorphous WN, in which only the guest changes", "guest": "Al", "host": "amorphous WN", "what": "One extra Al atom, put in turn into each cell's roomiest void and the roomiest that lies 4.5 Å or more from that, and the lowest way that was found out of the place in which it comes to rest. That can be the site of a host atom, which it has pushed away. These are single hops, often uphill or with neighbours moving too, and not a path across the film.", "method": "Plane-wave PAW DFT in our DFT code, in neutral cells at the host's own lattice, with a Gaussian smearing of 0.1 eV and no vibrational terms. r²SCAN relaxed the atoms to about 0.025 eV/Å, and ran climbing-image elastic bands to 0.06, at the one k-point (¼, ¼, ¼) and without the program's default test that a top has only one unstable direction. Its energies are single points with a search for lower electronic states, on a shifted 2×2×2 mesh, with a smooth cutoff centred on 510 eV, and are extrapolated to no smearing. PBEsol and RPBE have the same structures, scaled to the host's volume in that functional, with no relaxation or search of their own, so a very low barrier can come out negative. They start from r²SCAN's state, or for a foreign guest from V to Ni afresh, with a moment on it.", "search": "The learned potential PET-MAD-S 1.6 let the guest fall, up to six times, to any lower state that it found within 2 Å or behind a barrier under 0.3 eV. It then pulled it in up to 16 directions until it rested in a well 2 Å or more away, and relaxed up to six of those paths. r²SCAN ran up to four of the lowest. From r²SCAN's start, another learned potential then made bands to up to 32 points around the guest, and r²SCAN ran up to three of the lowest. Where r²SCAN met a lower start, both searches proposed again from there, for up to six rounds in all. r²SCAN's lowest band from the last start that moves the guest 1.8 Å or more is given, with any that ends in a well preferred.", "definitions": "The solution energy is the cell's with the guest, less the host's and that of an atom of the guest's element. Where the host relaxed to a lower state once the guest was taken out, that state is the reference (host_settled_by_eV). The barrier is the path's top over its start, and the top over the element is the sum of those two. Any settling of the glass along the path counts in its top and end. An element's reference is its crystal, relaxed in each functional: face-centred cubic Al. A rate is (kT/h) exp(−barrier/kT), with that prefactor assumed, for a guest that is already at the start. It ignores the hop back, and so is no rate of diffusion. Neighbours lie within 0.45 Å of the sum of the two covalent radii. Charges and volumes are Bader's, and are null where the program warned of unstable basins at or beside the guest, and for Be, whose charges proved erratic. Moments are Hirshfeld's, and in a host that is otherwise no magnet a small one on the cell alone may be an artefact. atoms_near lists those within 3.6 Å of the guest, by their x, y and z from it in Å. band is at the one k-point, and gives each image's distance of the guest from its start in Å, and its energy in eV. Of the other bands, an unfinished one was usually stopped as too high, so its top is no saddle, and one to no well ends under 0.05 eV below its top. band's_warnings are the program's own codes. estimated_change_at_a_relaxed_volume_eV comes from the pressures and the bulk modulus, and isn't included in any value.", "lab_check": "This missed its check. It rests on three loose measurements of Cu's activation energy, with a mark of 25% on average. The last probably includes the energy of solution, and our mean top over the element is 58% under it. We found no value that we could use for amorphous Ta–N, Ta–Si–N, Ti–Si–N, W–N or a carbide. In 32 scored cases in metallic glasses the same barrier was on average 53% off, and too low in all. So these single hops' barriers and rates shouldn't be taken for those of long-range diffusion. No solution energy was checked.", "known_errors": "Sites differ, so in nitrides and carbides a case's mean solution energy has a standard error of about 0.24 eV (34% of its typical size), and its mean barrier one of 0.23 eV (18%). In other hosts those are 0.16 eV (26%) and 0.18 eV (16%). A missed path leaves a barrier too high, and a missed site leaves a solution energy too high and usually its barrier too low. A settling of the glass that no run exposed counts as binding, and leaves a solution energy too low. The later rounds of the search lowered the first round's top by over 0.1 eV in 161 of 791 voids. In 5% of hops the motion across the top is chiefly the host's, so the barrier of the guest's own step may differ. In 15 cases, a search twice as hard from another seed moved 90 solution energies by a mean of 0.24 eV (31% of their mean size): 22 down and 14 up by over 0.1 eV, and at worst by 2.0. It moved 88 barriers by a mean of 0.29 eV (22% of their mean size): 22 down and 24 up by over 0.1 eV, and at worst by 2.5. It moved those 15 cases' mean barriers by a mean of 0.16 eV (12% of their mean size). Going from the one k-point to the mesh moved 1309 barriers of voids and vacancies by a mean of 0.05 eV (5% of their mean size), and a 3×3×3 mesh then moved 16 voids' barriers by a mean of 0.02 eV (1% of their mean size). VASP's r²SCAN, on the same structures, differed from 23 barriers by a mean of 0.005 eV (0.5% of their mean size). The test of a top's order left 13 voids' barriers unchanged, 12 of them in metallic glasses. Three more, in trial cells of nitrides, gave no comparison, as the repeat found a lower start. No larger cell was tried.", "the_host": {"cells": "3 periodic cells with no surface, chosen from four or five for a low energy and no strong Bragg peak, though so small a cell can be partly ordered or demixed. Learned potentials quenched them from the melt (NEP89, under 1 GPa, at about 200 and 500 K/ps; PET-MAD-S 1.6 at about 300 K/ps), with springs to keep hot anions from pairing. The learned PET-MAD-S 1.6 annealed each briefly and kept whichever of 360 or more local disturbances, swaps of unlike atoms among them, lowered it, and r²SCAN relaxed it to about zero stress. Such a glass can still settle further, and a deposited film can be more porous, less pure or crystalline.", "atoms_in_a_cell": {"N": 56, "W": 56}, "in_r²SCAN_without_spin": {"density_g_cm3": 14.01, "one_cell's_rough_bulk_modulus_GPa": 280, "states_at_the_Fermi_level_per_eV_and_atom": 0.3, "mean_Bader_charges_e": {"N": -1.47, "W": 1.47}}}, "over_the_voids": {"top_over_the_element_eV": {"count": 6, "mean": {"r²SCAN": 0.67, "PBEsol": 0.52, "RPBE": 0.88}, "r²SCAN's_range": [-0.38, 1.22], "methods'_agreement_beyond_0.05_eV": {"on_each_member's_sign": {"agree": 6, "disagree": 0}, "on_each_pair's_order": {"agree": 11, "disagree": 2, "too_close_to_tell": 2}}}}, "voids": [{"cell": 1, "top_over_the_element_eV": {"r²SCAN": 1.0, "PBEsol": 1.1, "RPBE": 1.29}, "in_r²SCAN": {"start's_distance_from_the_void_Å": 1.4, "at_the_start": {"neighbours": {"N": {"count": 4, "shortest_Å": 1.84, "mean_Å": 1.92}, "W": {"count": 4, "shortest_Å": 2.77, "mean_Å": 2.96}}, "charge_e": 2.51, "volume_Å³": 3.9, "moment_μB": 0.0, "atoms_near": "N 0.50 0.81 1.58; N -0.16 -1.87 0.16; N 1.43 0.48 -1.20; N -1.64 0.01 -1.21; N -2.19 -0.13 1.41; W -0.19 0.78 -2.65; W -1.32 -1.75 1.73; N -0.08 -1.40 -2.49; N -0.43 2.63 -1.12; W -1.71 -2.09 -1.34; W 1.61 2.59 -1.19; W 0.29 -0.58 3.25; N 3.20 -0.48 1.14; W 3.31 -0.44 -0.83; W -3.46 -0.12 -0.16; W 2.43 1.10 2.24"}, "host_atoms_displaced_over_1_Å_at_the_start": {"N": 1, "W": 2}, "rise_in_the_cell's_pressure_on_insertion_GPa": 0.71, "estimated_change_at_a_relaxed_volume_eV": {"solution_energy": -0.01, "barrier": -0.08}, "at_the_top": {"neighbours": {"N": {"count": 3, "shortest_Å": 1.78, "mean_Å": 1.83}, "W": {"count": 6, "shortest_Å": 2.74, "mean_Å": 3.0}}, "charge_e": 2.41, "volume_Å³": 5.0, "moment_μB": 0.0, "atoms_near": "N -0.98 -1.21 0.86; N 0.80 1.52 -0.60; N -0.72 -0.52 -1.68; N -2.43 0.79 -0.62; W -1.02 1.70 -1.89; W 2.71 0.83 -0.17; N 1.20 -2.57 -0.48; N -0.12 1.64 2.37; W -2.52 -1.26 -0.69; W 0.31 -2.73 1.37; N 2.55 0.46 1.73; W -0.04 -2.38 -2.15; W -2.05 -0.78 2.39; W 1.60 1.41 -2.68; N 3.37 -1.05 -0.45"}, "moving_most_across_the_top": "the guest", "at_the_end": {"neighbours": {"N": {"count": 5, "shortest_Å": 1.91, "mean_Å": 2.0}, "W": {"count": 7, "shortest_Å": 2.77, "mean_Å": 3.0}}, "charge_e": 2.5, "volume_Å³": 3.9, "moment_μB": 0.0}, "jump_Å": 2.27, "neighbours_left_behind": 4, "other_atoms_that_moved_over_1_Å": ["W 1.1", "N 1.1"], "band": [[0.0, 0.0], [0.0, 0.13], [0.1, 0.39], [0.2, 0.49], [0.6, 1.26], [1.3, 2.13], [1.9, 1.87], [2.1, 1.78], [2.1, 1.9], [2.2, 1.65], [2.3, 1.4]], "other_bands'_tops_eV": ["1.62 (to no well)", "3.63 (unfinished)", "4.05 (unfinished)", "2.38 (unfinished)"], "moved_with_spin": false, "rise_in_the_cell's_pressure_from_start_to_top_GPa": 1.83}}, {"cell": 1, "top_over_the_element_eV": {"r²SCAN": 1.1, "PBEsol": 1.1, "RPBE": 1.43}, "in_r²SCAN": {"start's_distance_from_the_void_Å": 0.2, "at_the_start": {"neighbours": {"N": {"count": 4, "shortest_Å": 1.89, "mean_Å": 2.0}, "W": {"count": 9, "shortest_Å": 2.67, "mean_Å": 2.91}}, "charge_e": 2.24, "volume_Å³": 4.6, "moment_μB": 0.0, "atoms_near": "N 0.34 -1.23 -1.40; N 0.92 1.57 -0.53; N -1.68 0.51 -0.75; N 2.11 -0.72 0.57; W 1.06 -0.99 2.24; W -1.81 -1.54 -1.37; N 1.00 1.11 2.33; W -0.76 2.15 -1.72; N 0.13 -2.62 1.19; W -1.63 -1.69 1.69; W 0.25 2.68 1.08; W 1.63 -2.43 -0.47; W -2.16 1.90 0.74; W 1.55 -0.17 -2.68; W 2.98 0.88 -0.33; N 0.10 0.88 -3.09; N -2.61 0.29 2.04; N -2.96 -1.57 0.26; W -0.84 0.60 3.25"}, "host_atoms_displaced_over_1_Å_at_the_start": {}, "rise_in_the_cell's_pressure_on_insertion_GPa": 0.9, "estimated_change_at_a_relaxed_volume_eV": {"solution_energy": -0.01, "barrier": -0.02}, "at_the_top": {"neighbours": {"N": {"count": 5, "shortest_Å": 1.9, "mean_Å": 2.0}, "W": {"count": 5, "shortest_Å": 2.66, "mean_Å": 2.86}}, "charge_e": 2.48, "volume_Å³": 3.9, "moment_μB": 0.0, "atoms_near": "N -0.15 0.65 -1.78; N 0.67 1.74 0.43; N -0.46 -1.88 -0.21; N -1.86 0.63 0.24; N 1.72 -0.52 1.40; W -1.03 2.36 -0.71; W 1.30 -2.34 0.63; W -2.35 -1.36 -0.46; W 2.73 1.12 0.65; W 1.48 0.54 -2.71; N -0.26 -2.35 2.32; W 0.74 -0.79 3.15; N 2.64 1.47 -1.48; N -2.61 -0.40 -2.22; W -0.06 2.79 2.04; N 0.65 1.23 3.22; W -2.42 2.01 1.72"}, "moving_most_across_the_top": "W, 3.1 Å from the guest", "at_the_end": {"neighbours": {"N": {"count": 4, "shortest_Å": 1.82, "mean_Å": 1.91}, "W": {"count": 6, "shortest_Å": 2.67, "mean_Å": 2.92}}, "charge_e": 2.48, "volume_Å³": 3.8, "moment_μB": 0.0}, "jump_Å": 3.35, "neighbours_left_behind": 9, "other_atoms_that_moved_over_1_Å": ["W 1.9", "N 1.1"], "band": [[0.0, 0.0], [0.2, 0.98], [0.8, 0.52], [0.8, 0.82], [1.0, 1.22], [1.1, 1.35], [1.4, 0.89], [1.7, 0.55], [2.7, 0.19], [3.4, -0.14]], "other_bands'_tops_eV": ["2.40 (unfinished)", "3.12 (unfinished)", "3.39 (unfinished)"], "moved_with_spin": false, "rise_in_the_cell's_pressure_from_start_to_top_GPa": 0.73}}, {"cell": 2, "took_the_site_of_a_host_atom": "W", "doubts": ["Some of these results are doubtful; see the notes after them."], "top_over_the_element_eV": {"r²SCAN": -0.38, "PBEsol": -0.86, "RPBE": -0.23}, "in_r²SCAN": {"start's_distance_from_the_void_Å": 2.8, "at_the_start": {"neighbours": {"N": {"count": 4, "shortest_Å": 1.85, "mean_Å": 1.91}, "W": {"count": 4, "shortest_Å": 2.78, "mean_Å": 3.0}}, "charge_e": 2.5, "volume_Å³": 4.0, "moment_μB": 0.0, "atoms_near": "N 0.08 -1.34 1.27; N 1.54 0.89 -0.67; N -1.37 -0.44 -1.29; N -1.04 1.66 0.04; N 0.06 1.17 2.39; W -1.20 1.51 -2.00; W -2.84 0.48 -0.05; W 2.45 1.85 0.66; N 2.60 0.07 1.80; W 1.04 -0.64 2.98; W -1.88 -1.85 1.95; N 0.49 -2.55 -2.12; N -0.02 0.51 -3.40; W -0.75 2.98 1.68; W 1.52 2.02 -2.47; N -1.26 -3.31 0.56"}, "host_atoms_displaced_over_1_Å_at_the_start": {"N": 1, "W": 2}, "rise_in_the_cell's_pressure_on_insertion_GPa": -0.87, "estimated_change_at_a_relaxed_volume_eV": {"solution_energy": -0.01, "barrier": -0.01}, "at_the_top": {"neighbours": {"N": {"count": 3, "shortest_Å": 1.84, "mean_Å": 1.92}, "W": {"count": 8, "shortest_Å": 2.65, "mean_Å": 2.99}}, "charge_e": 2.08, "volume_Å³": 5.8, "moment_μB": 0.0, "atoms_near": "N 1.22 0.49 1.28; N -0.15 1.33 -1.31; N -1.62 0.85 0.92; W -0.66 0.36 2.54; W 0.68 -2.07 -1.56; W -1.39 2.56 -0.17; W -2.07 0.33 -2.04; N -0.71 -1.05 -2.67; W 2.10 -1.45 1.58; N 2.00 -0.38 -2.21; N 0.22 -1.46 2.65; W -2.43 -2.09 0.02; N -0.77 -3.07 -0.60; W -0.16 -2.97 1.30; W 0.55 0.42 -3.19"}, "moving_most_across_the_top": "W, 3.2 Å from the guest", "at_the_end": {"neighbours": {"N": {"count": 3, "shortest_Å": 1.8, "mean_Å": 1.92}, "W": {"count": 6, "shortest_Å": 2.65, "mean_Å": 2.9}}, "charge_e": 2.24, "volume_Å³": 5.1, "moment_μB": 0.0, "cell's_moment_μB": 0.5}, "jump_Å": 2.32, "neighbours_left_behind": 5, "other_atoms_that_moved_over_1_Å": ["N 2.0", "W 1.2", "W 1.1"], "band": [[0.0, 0.0], [1.0, 0.49], [1.1, 0.77], [1.2, 0.88], [1.5, 0.78], [1.8, 0.17], [1.9, 0.78], [2.0, 0.09], [2.4, -0.03], [2.5], [2.3, 0.19]], "band_ended_unconverged_with_forces_eV_Å": {"at_its_top": 0.019, "largest": 0.126}, "other_bands'_tops_eV": ["1.57", "1.57", "2.04 (unfinished)", "3.20 (unfinished)", "4.55 (unfinished)"], "moved_with_spin": false, "rise_in_the_cell's_pressure_from_start_to_top_GPa": 1.74}, "notes_on_the_results": {"doubts": ["The motion across the top is chiefly that of other atoms, so the barrier of the hopping atom's own step may differ."]}}, {"cell": 2, "top_over_the_element_eV": {"r²SCAN": 1.22, "PBEsol": 0.73, "RPBE": 1.18}, "in_r²SCAN": {"start's_distance_from_the_void_Å": 2.2, "at_the_start": {"neighbours": {"N": {"count": 4, "shortest_Å": 1.85, "mean_Å": 1.92}, "W": {"count": 5, "shortest_Å": 2.66, "mean_Å": 3.05}}, "charge_e": 2.51, "volume_Å³": 4.0, "moment_μB": 0.0, "atoms_near": "N -1.05 -0.50 -1.43; N 1.73 -0.11 0.83; N 0.35 1.90 -0.13; N -1.05 0.86 1.45; N -0.07 -2.49 0.48; W 0.97 1.52 1.95; N 1.81 -0.81 -2.33; W 0.05 -0.28 -3.07; W -1.33 2.79 0.35; W 1.82 -2.19 1.40; W -1.04 -2.67 -1.44; N 2.55 1.96 -1.38; N 0.82 0.14 3.41; W -2.66 0.46 2.32"}, "host_atoms_displaced_over_1_Å_at_the_start": {"W": 2}, "rise_in_the_cell's_pressure_on_insertion_GPa": 0.43, "estimated_change_at_a_relaxed_volume_eV": {"solution_energy": -0.01, "barrier": -0.09}, "at_the_top": {"neighbours": {"N": {"count": 3, "shortest_Å": 1.81, "mean_Å": 1.82}, "W": {"count": 6, "shortest_Å": 2.61, "mean_Å": 2.92}}, "charge_e": 2.31, "volume_Å³": 4.7, "moment_μB": 0.0, "atoms_near": "N -0.45 0.61 1.64; N 0.20 -1.81 0.19; N -0.36 -0.08 -1.79; W 1.47 1.91 1.00; W 1.79 -0.55 -1.92; W -0.51 -1.52 2.19; N 0.41 2.71 -0.66; W 0.48 1.75 -2.58; W -0.78 -2.07 -2.26; W -2.23 0.54 -2.27; N -2.33 -1.91 1.23; N -1.85 2.72 0.64; N -3.27 0.20 -0.76; W 1.86 -2.71 1.03; W 2.72 -0.44 2.09; W 0.58 0.59 3.45"}, "moving_most_across_the_top": "the guest", "at_the_end": {"neighbours": {"N": {"count": 3, "shortest_Å": 1.84, "mean_Å": 1.86}, "W": {"count": 7, "shortest_Å": 2.52, "mean_Å": 2.86}}, "charge_e": 2.29, "volume_Å³": 4.4, "moment_μB": 0.0}, "jump_Å": 3.0, "neighbours_left_behind": 7, "other_atoms_that_moved_over_1_Å": ["W 1.3"], "band": [[0.0, 0.0], [0.6, 0.11], [0.8, 0.07], [1.0, 0.57], [1.5, 1.12], [1.8, 1.98], [2.2, 2.36], [2.5, 2.37], [2.7, 2.19], [3.0, 2.03]], "other_bands'_tops_eV": ["2.49", "2.29 (to no well)", "3.00 (unfinished)", "3.42 (unfinished)", "2.72 (unfinished)"], "moved_with_spin": false, "rise_in_the_cell's_pressure_from_start_to_top_GPa": 1.95}}, {"cell": 3, "doubts": ["Some of these results are doubtful; see the notes after them."], "top_over_the_element_eV": {"r²SCAN": 0.56, "PBEsol": 0.58, "RPBE": 0.86}, "in_r²SCAN": {"start's_distance_from_the_void_Å": 1.7, "at_the_start": {"neighbours": {"N": {"count": 3, "shortest_Å": 1.87, "mean_Å": 1.9}, "W": {"count": 5, "shortest_Å": 2.65, "mean_Å": 2.75}}, "charge_e": 2.37, "volume_Å³": 4.5, "moment_μB": 0.0, "atoms_near": "N -1.13 1.38 0.58; N -0.81 -1.46 0.91; N 1.71 -0.42 -0.79; W -1.55 -1.93 -0.95; W 2.50 0.51 0.88; W 0.32 1.90 1.90; W 0.02 -0.69 2.66; W 0.82 -1.48 -2.38; N -1.36 1.71 -1.99; N -2.89 -0.29 -0.78; N -1.10 -1.04 -2.85; N 1.99 2.56 0.68; N 1.71 -2.85 0.64; W -1.20 3.12 -0.57; W -3.13 1.06 0.79; N 1.25 0.51 -3.33"}, "host_atoms_displaced_over_1_Å_at_the_start": {}, "rise_in_the_cell's_pressure_on_insertion_GPa": 1.34, "estimated_change_at_a_relaxed_volume_eV": {"solution_energy": -0.03, "barrier": -0.01}, "at_the_top": {"neighbours": {"N": {"count": 4, "shortest_Å": 1.82, "mean_Å": 2.0}, "W": {"count": 8, "shortest_Å": 2.62, "mean_Å": 3.03}}, "charge_e": 2.43, "volume_Å³": 4.0, "moment_μB": 0.0, "atoms_near": "N -0.26 0.58 1.71; N -0.84 1.29 -1.14; N 1.84 -0.61 -0.16; N -2.27 -0.47 0.30; W -1.23 -2.30 -0.21; N -0.44 -2.10 1.61; N -0.86 -1.43 -2.14; W 1.11 -1.87 -1.69; W -0.71 2.92 0.17; W -0.44 0.39 -3.01; W -2.26 0.83 2.01; W 0.35 -0.95 3.01; N 1.67 0.10 -2.71; W -2.90 0.85 -1.16; W 2.89 0.09 1.50; N 1.23 3.10 -0.53; W 1.00 1.90 2.66; N 2.50 2.12 1.23"}, "moving_most_across_the_top": "W, 3.1 Å from the guest", "at_the_end": {"neighbours": {"N": {"count": 2, "shortest_Å": 1.82, "mean_Å": 1.84}, "W": {"count": 5, "shortest_Å": 2.58, "mean_Å": 2.72}}, "charge_e": 2.29, "volume_Å³": 4.4, "moment_μB": 0.0}, "jump_Å": 2.44, "neighbours_left_behind": 6, "other_atoms_that_moved_over_1_Å": ["W 1.9", "N 1.1"], "band": [[0.0, 0.0], [0.5, 0.18], [0.8, 0.4], [0.8, 1.09], [0.8, 0.77], [0.5, 0.14], [0.3, -0.18], [0.3, -0.43], [0.6, 0.9], [1.6, 0.97], [2.3, 0.5], [2.4, 0.25]], "band's_warnings": ["neb_end_point"], "other_bands'_tops_eV": ["0.90 (to no well)", "3.16 (unfinished)"], "moved_with_spin": false, "rise_in_the_cell's_pressure_from_start_to_top_GPa": 0.16}, "notes_on_the_results": {"doubts": ["The motion across the top is chiefly that of other atoms, so the barrier of the hopping atom's own step may differ.", "Between its ends the band dips 0.4 eV below both, so the barrier isn't that of leaving the lowest state on the way."]}}, {"cell": 3, "top_over_the_element_eV": {"RPBE": 0.73}, "in_r²SCAN": {"start's_distance_from_the_void_Å": 2.0, "at_the_start": {"neighbours": {"N": {"count": 3, "shortest_Å": 1.8, "mean_Å": 1.85}, "W": {"count": 6, "shortest_Å": 2.65, "mean_Å": 2.85}}, "charge_e": 2.19, "volume_Å³": 4.9, "moment_μB": 0.0, "atoms_near": "N -1.07 -1.42 -0.22; N 0.65 0.54 -1.66; N 1.68 -0.25 0.80; W -2.27 -0.55 1.24; W 2.39 1.09 -0.68; W -0.16 2.46 -1.16; W 0.69 -0.98 2.50; N 1.15 2.48 0.46; W -0.27 2.41 1.83; W -1.83 -1.58 -2.09; W -2.44 2.16 0.34; N 0.77 -2.80 1.54; N -1.28 -1.51 2.63; W -0.28 -3.33 -0.09; N 0.09 1.09 3.23; N -0.06 -2.84 -2.09"}, "host_atoms_displaced_over_1_Å_at_the_start": {}, "rise_in_the_cell's_pressure_on_insertion_GPa": 2.21, "estimated_change_at_a_relaxed_volume_eV": {"solution_energy": -0.07, "barrier": 0.0}, "at_the_top": {"neighbours": {"N": {"count": 5, "shortest_Å": 1.87, "mean_Å": 2.01}, "W": {"count": 6, "shortest_Å": 2.73, "mean_Å": 2.9}}, "charge_e": 2.49, "volume_Å³": 3.6, "moment_μB": 0.0, "atoms_near": "N -1.75 -0.36 0.54; N 0.81 1.02 1.40; N -0.24 1.66 -1.06; N 1.37 -1.45 0.00; N -0.93 -1.40 -1.55; N 0.11 -1.34 2.36; W 0.20 -0.11 -2.72; W 1.40 2.43 0.00; W 2.63 0.11 1.08; W -1.36 -2.20 1.29; W -2.71 -0.15 -1.28; W -0.18 0.48 3.11; N 2.10 0.14 -2.52; W 0.66 -3.14 -1.08; W -3.03 0.81 1.50; W 1.34 -2.83 1.68"}, "moving_most_across_the_top": "W, 2.9 Å from the guest", "at_the_end": {"neighbours": {"N": {"count": 5, "shortest_Å": 1.86, "mean_Å": 2.0}, "W": {"count": 6, "shortest_Å": 2.81, "mean_Å": 2.95}}, "charge_e": 2.51, "volume_Å³": 3.5, "moment_μB": 0.0}, "jump_Å": 1.83, "neighbours_left_behind": 3, "other_atoms_that_moved_over_1_Å": ["W 1.1"], "band": [[0.0, 0.0], [0.2, 0.12], [0.8, 0.62], [1.2, 0.72], [1.6, 0.4], [1.7, 0.41], [1.8, 0.61], [1.8, 0.84], [1.9, 0.59], [1.9, 0.56], [1.8, 0.54]], "other_bands'_tops_eV": ["2.48 (unfinished)", "2.66 (unfinished)"], "moved_with_spin": false, "rise_in_the_cell's_pressure_from_start_to_top_GPa": -0.04}}], "run_times": ["a search for paths on the learned potential PET-MAD-S 1.6 (113 atoms): 4,189 s on 16 vCPUs (Intel Xeon).", "r²SCAN relaxations and elastic bands in our DFT code, for a guest in a void, 20 runs (113 atoms): 30 to 134 s each on one H200.", "searches for saddles and their ends with a learned potential, and not DFT, 10 runs (113 atoms): 38 to 108 s each on one shared H100.", "a search for paths on the learned potential PET-MAD-S 1.6, 4 runs (113 atoms): 1,320 to 1,929 s each on 4 vCPUs (Intel Xeon).", "searches for lower electronic states, and single points in r²SCAN, PBEsol and RPBE, in our DFT code, 7 runs (112 to 113 atoms): 30 to 98 s each on one H200.", "r²SCAN relaxation of an element's crystal in our DFT code (1 atoms): 6 s on 8 vCPUs (AMD EPYC).", "PBEsol relaxation of an element's crystal in our DFT code (1 atoms): 5 s on 8 vCPUs (AMD EPYC).", "RPBE relaxation of an element's crystal in our DFT code (1 atoms): 6 s on 8 vCPUs (AMD EPYC).", "searches for lower electronic states, and single points in r²SCAN, PBEsol and RPBE, in our DFT code, 2 runs (112 atoms): 30 to 36 s each on one H100."]}